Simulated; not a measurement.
{"step": "MoI2* → MoI* + I*", "face": "tetragonal MoSi₂(110)", "about": "Part of a network of reactions for the thermal atomic layer deposition of MoSi2 on itself. The slab was cut from the crystal at rev-vdW-DF2's lattice (a = 3.215, c = 7.867 Å), and is 6.8 Å thick, with its lowest 50% of atoms held and Mo and Si outermost. In rev-vdW-DF2 its surface energy is 8% above that of the lowest face that was tried, (112), at chemical potentials midway between those of the film's equilibria with its two neighbouring solids. In rev-vdW-DF2's tests of this slab with Cl, CO and an adatom, a finer k-mesh than the energies' moved an energy of adsorption by up to 0.005 eV (0.2%), a wider cell (where the site was the same) by 0.007 eV (0.3%), and more held layers by 0.04 eV (2.1%), where the percentages are of those energies' mean size. The film is taken to be this form of the crystal, though it may grow in another, or be amorphous.", "method": "Plane-wave PAW DFT in our DFT code. rev-vdW-DF2 made the structures and vibrations, from starts that learned potentials proposed, and r²SCAN+rVV10, optB88-vdW and RPBE are single points on those structures. optB88-vdW is close kin to rev-vdW-DF2, so their agreement shows little, and RPBE has no dispersion, so it binds large fragments too weakly. A star marks what is adsorbed. Each fragment is alone in its cell on a clean face, where a film that grows is crowded and rough. Energies are electronic, with no zero-point energy unless they say so. The slab is Mo28Si56, with its lowest 42 atoms held, in a cell of 1.25 nm² by 22.5 Å, with a dipole correction. Its k-mesh is 2×2 shifted for structures and 3×3 for energies, which are extrapolated from a Gaussian smearing of 0.2 eV. Each energy had a search for lower electronic states. rev-vdW-DF2's also tested for a magnet, and the other methods have spin only where it found one. Wavenumbers are with the slab held still, so by the reduced mass the stretch of a bond to one of its atoms is too low, by up to about half where that atom is much the lighter. Reactants and products are each at their lowest found, and apart, from runs that aren't among those timed here. Atoms count as bonded within 1.22 times the sum of their covalent radii plus 0.1 Å, and hollows of different stacking aren't told apart.", "search": "The learned potential PET-MAD began 18 scans and 40 guesses with the bonds half made, and refined the lowest, which it also tried at 24 other places. Another learned potential climbed from 32 copies of the lowest tops. DFT tried 3 of the lowest paths, and a lower one may exist. Moves between sites and conformers are taken to be faster than the step. One calculator jumped between all these structures, which is the likely cause of any warning on its trajectory's energy.", "known_errors": ["Against 15 barriers of small molecules on Ru, Rh, Ir and NiAl, derived from measurements (three are those of functionals that match molecular beams, one of them RPBE), the mean absolute error was 0.41 eV (46% of the mean size) in rev-vdW-DF2, 0.50 (55%) in r²SCAN+rVV10, 0.35 (39%) in optB88-vdW and 0.16 (18%) in RPBE. On average rev-vdW-DF2 put the 7 from the gas 0.56 eV (77%) too low, the 5 splittings on the surface 0.29 eV (31%) too low and the 3 recombinations 0.28 eV (22%) too high. In rev-vdW-DF2, 29 differences between them of over 0.2 eV (0.87 on average) were 58% off, and 86% had the right sign. So rev-vdW-DF2 missed our pass mark (0.2 eV and 25%, with differences under 50% off and 85% right in sign). RPBE met it. Trends between faces are barely tested. No measured case had a halogen, a precursor or a large ligand, or was on Mo or a silicide.", "In all 26 whole reactions that were checked against tabulated enthalpies (of metal halides, carbonyls and RuO₄), all four methods put the way from the gaseous precursor to the film too far uphill, by a mean 1.6 to 1.9 eV a molecule (47% to 57% of the mean size). Their spread doesn't show this error, and how it's shared among the steps is unknown.", "A random 162 steps were searched again on PET-MAD alone, about three times as hard and from another seed. In rev-vdW-DF2 its top was over 0.1 eV lower (about 14% of a typical barrier) in 24, and that much higher in 11. Only 10 of the lower ones were converged saddles that lead to the products, and those were at most 0.5 eV lower.", "As a test of the program alone, VASP made r²SCAN+rVV10 single points on the same structures for 1099 steps of smaller fragments without spin. Its barriers differed from our DFT code's by a mean 0.004 eV (0.6% of their mean size), and by at most 0.03."], "outcome": "The top is a saddle that was converged on DFT's forces, with a negative curvature along its mode. DFT relaxations from its two sides gave the structures before and after it. Those could stop at 0.05 eV/Å, so either may be a shelf and no true minimum.", "top_above_the_reactants_eV": {"rev-vdW-DF2": 0.78, "r²SCAN+rVV10": 0.94, "optB88-vdW": 0.76, "RPBE": 0.79, "range": "0.18 eV, 22% of their mean size (0.18 eV without RPBE)"}, "reaction_energy_eV": {"rev-vdW-DF2": 0.67, "r²SCAN+rVV10": 0.75, "optB88-vdW": 0.64, "RPBE": 0.61, "range": "0.14 eV, 21% of their mean size (0.11 eV without RPBE)", "signs": "agree"}, "rates": {"about": "By transition-state theory, at kT/h over the highest in free energy of the top and the two sides, with no tunnelling, diffusion or count of equivalent paths. Where two fragments meet, a constant is per site, and is to be multiplied by both coverages. The adsorbate's atoms vibrate harmonically on a rigid slab, with imaginary modes and those under 50 cm⁻¹ raised to that, which understates the entropy of what is loosely bound.", "°C": [200, 300, 400], "forward": {"rev-vdW-DF2_zero_point_change_to_the_top_eV": -0.01, "rev-vdW-DF2_prefactor_over_the_top_at_300_°C_per_s": "4.1e+12", "log10_rate_constant_per_s": {"rev-vdW-DF2": [4.4, 5.9, 6.9], "r²SCAN+rVV10": [2.8, 4.5, 5.7], "optB88-vdW": [4.6, 6.0, 7.0], "RPBE": [4.4, 5.8, 6.8], "range": [1.8, 1.5, 1.3], "range_without_RPBE": [1.8, 1.5, 1.3]}}, "backward": {"rev-vdW-DF2_zero_point_change_to_the_top_eV": -0.01, "rev-vdW-DF2_prefactor_over_the_top_at_300_°C_per_s": "2.6e+12", "log10_rate_constant_per_s": {"rev-vdW-DF2": [11.3, 11.5, 11.6], "r²SCAN+rVV10": [10.5, 10.9, 11.1], "optB88-vdW": [11.2, 11.4, 11.6], "RPBE": [10.6, 10.9, 11.2], "range": [0.8, 0.6, 0.5], "range_without_RPBE": [0.8, 0.6, 0.5]}}}, "in_rev-vdW-DF2": {"apart": {"MoI2*": "Mo to 2 Mo and 2 Si; I to 1 Mo (×2)", "MoI*": "Mo to 2 Mo and 2 Si; I to 1 Mo", "I*": "I to 1 Mo"}, "along_the_path": {"before": {"eV_against_the_top_on_the_structures_mesh": -0.37, "parting_Mo1–I3_Å": 2.78, "bonded": "Mo to 2 Mo and 2 Si; I to 1 Mo and 1 Si (×2)"}, "top": {"eV_against_the_top_on_the_structures_mesh": 0.0, "parting_Mo1–I3_Å": 3.81, "bonded": "Mo to 2 Mo and 2 Si; I to 1 Mo; I to 1 Mo and 1 Si"}, "after": {"eV_against_the_top_on_the_structures_mesh": -0.03, "parting_Mo1–I3_Å": 4.51, "bonded": "Mo to 2 Mo and 3 Si; I to 1 Mo (×2)"}}, "at_the_top": {"bonds_to_the_slab_Å": {"Mo1–Si(s)": [2.3, 2.5], "Mo1–Mo(s)": [2.45, 3.29], "I2–Mo(s)": [3.03], "I3–Mo(s)": [2.86], "I3–Si(s)": [3.12]}, "own_bonds_Å": {"Mo1–I2": 2.87}, "bader_charge_e": -0.69, "bader_charges_e": {"Mo1": 0.14, "I2": -0.43, "I3": -0.4}, "work_function_eV": {"clean": 4.45, "with_it": 4.8}, "d_band_centre_of_the_bonded_atoms_when_clean_eV": -0.11, "largest_move_of_a_slab_atom_Å": 0.39, "wavenumbers_cm-1": "5 28 34 59 79 105 115 157 229", "structure_Å": "Mo1 0.00 0.00 1.66; I2 0.49 -2.57 2.85; I3 -1.52 3.33 2.70; Si(s) -1.14 1.61 0.13; Si(s) -0.34 -1.23 -0.25; Mo(s) 1.45 0.97 -0.06; Mo(s) -2.75 -0.50 -0.07; Mo(s) 0.67 -3.48 -0.03; Mo(s) -1.93 4.00 -0.04"}}, "doubts": ["Some of these results are doubtful; see the notes after them."], "notes_on_the_results": {"doubts": ["On a rigid slab the saddle has no imaginary mode, so its lowest one is left out of the rates."]}, "run_times": ["a search for a fragment's poses with the learned potential PET-MAD (87 atoms): 215 s on 16 vCPUs (AMD EPYC).", "a search for a step's saddles with the learned potential PET-MAD (87 atoms): 459 s on 16 vCPUs (AMD EPYC).", "rev-vdW-DF2 search for a saddle and its ends in our DFT code, with the learned potential PET-MAD choosing the steps, 2 runs (87 atoms): 432 to 1,752 s each on 16 vCPUs (AMD EPYC).", "rev-vdW-DF2 relaxation of a slab in our DFT code (84 atoms): 23 s on 16 vCPUs (AMD EPYC).", "rev-vdW-DF2 single point on a slab in our DFT code, with a search for lower electronic states, 3 runs (84 to 87 atoms): 35 to 324 s each on 16 vCPUs (AMD EPYC, Intel Xeon).", "r²SCAN+rVV10 single point on a slab in our DFT code, with a search for lower electronic states, 2 runs (84 to 87 atoms): 251 to 266 s each on 16 vCPUs (Intel Xeon).", "optB88-vdW single point on a slab in our DFT code, with a search for lower electronic states, 2 runs (84 to 87 atoms): 63 to 106 s each on 16 vCPUs (Intel Xeon).", "RPBE single point on a slab in our DFT code, with a search for lower electronic states, 2 runs (84 to 87 atoms): 59 to 101 s each on 16 vCPUs (AMD EPYC, Intel Xeon).", "searches for saddles and their ends with a learned potential, and not DFT (87 atoms): 5 s on one shared H100.", "rev-vdW-DF2 force constants of an adsorbate by finite differences in our DFT code (87 atoms): 499 s on 16 vCPUs (AMD EPYC)."]}